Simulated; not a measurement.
{"formula": "Cs2PuCl4F2", "space_group": "C2/m", "property": "relaxed structure and formation energy", "method": {"name": "r²SCAN+rVV10", "program": "dft", "known_error": "On compounds of Pa to Cm in our tests, with or without rVV10, it missed over 50 measured formation enthalpies by 0.07 to 0.08 eV per atom and 147 volumes by 2.2% on average."}, "notes": ["A learned potential took the relaxation's first steps, and DFT finished it. No distortion of lower symmetry was looked for, except any that an order of spins or orbitals brings, so the crystal may be unstable against one.", "The values with spin–orbit coupling rest on a further run, with no atom moved and the spins started along c. All the others leave it out. With Pa to Cm we haven't tested the coupling's effect on the formation energy against measurement, and it can differ much between functionals and between programs.", "The hull is built from a list of measured and predicted phases of these elements, in the same method. Most of those were relaxed by a learned potential and then loosely by DFT, which in a few left the potential's cell as it was.", "In our tests the cohesive energies of Th to Cm missed by up to 1 eV per atom.", "The density takes Pu's mass number as 244.", "Our list of phases has no other structure of this formula, so none was compared.", "A partly filled 5f shell has several states in r²SCAN, and a calculation can end in one that is up to 0.1 eV per atom above the lowest, with another gap and another ranking of the magnetic orders.", "The moments on plutonium are the spins alone, without the orbital moment, which opposes the spin and is usually as large or larger. The real moments on plutonium, and their order, may be quite different, or they may vanish.", "Plutonium has no stable isotope, so this crystal is radioactive.", "With spin–orbit coupling a gap in r²SCAN+rVV10 is usually too narrow, so it needn't be nearer the real one than the gap without.", "r²SCAN+rVV10 can choose the wrong magnetic order, or give one to a crystal that really has none."], "caution": "Some of these results are doubtful; see the notes after them.", "structure": {"cell": {"a": 11.851, "b": 7.609, "c": 5.807, "beta": 99.82}, "sites": [["Cs", "4i", 0.3341, 0, 0.6776], ["Pu", "2a", 0, 0, 0], ["Cl", "8j", 0.099, 0.2537, 0.7983], ["F", "4i", 0.1397, 0, 0.2732]], "relaxed_in": "r²SCAN+rVV10", "before_relaxation": {"source": "a calculated one, made by putting other elements into a structure from the Materials Project or the Crystallography Open Database and relaxing it with the learned potential PET-OMat", "space_group": "C2/m", "cell": {"a": 12.427, "b": 7.829, "c": 5.987, "beta": 99.76}, "sites": [["Cs", "4i", 0.3316, 0, 0.6753], ["Pu", "2a", 0, 0, 0], ["Cl", "8j", 0.0972, 0.2443, 0.8033], ["F", "4i", 0.1326, 0, 0.2664]]}}, "values": {"formation_energy_eV_per_atom": -2.76, "energy_above_hull_meV_per_atom": 38, "cohesive_energy_eV_per_atom": 4.12, "band_gap_eV": 1.55, "gap_is_direct": false, "least_direct_gap_eV": 1.57, "density_g_per_cm3": 4.44, "volume_Å3_per_atom": 28.67, "magnetic_order": "ferromagnetic", "kind_of_order_is_decided_in_this_method": false, "net_moment_μB_per_formula_unit": 4.0, "formation_energy_with_spin_orbit_eV_per_atom": -2.776, "band_gap_with_spin_orbit_eV": 1.42, "dimensions_of_bonding": 3, "is_polar": false, "nearest_neighbours_Å": {"Pu–F": 2.09, "Pu–Cl": 2.63, "Cs–F": 3.0}, "neighbours": {"Cs": "3 F (1 at 3.00 and 2 at 3.82 Å) and 8 Cl at 3.54 to 3.62 Å [1 more F at 4.47 Å]", "Pu": "2 F at 2.09 Å (180° apart) and 4 Cl at 2.63 Å [PuF₂Cl₄ octahedron, angles 86 to 94°]", "Cl": "1 Pu at 2.63 Å and 4 Cs at 3.54 to 3.62 Å", "F": "1 Pu at 2.09 Å and 3 Cs (1 at 3.00 and 2 at 3.82 Å)"}, "lowest_mixture_of_other_formulas": [{"formula": "Cs2PuCl6", "space_group": "P-3m1", "share_of_atoms": 0.52, "formation_energy_eV_per_atom": -2.354, "structure_is_from": "the Materials Project"}, {"formula": "Cs2Pu6F25", "space_group": "P6/mmm", "share_of_atoms": 0.293, "formation_energy_eV_per_atom": -3.935, "structure_is_by_analogy": true}, {"formula": "CsCl", "space_group": "Pm-3m", "share_of_atoms": 0.169, "formation_energy_eV_per_atom": -2.341, "structure_is_from": "the Materials Project"}, {"formula": "CsCl3", "space_group": "Pnma", "share_of_atoms": 0.018, "formation_energy_eV_per_atom": -1.332, "structure_is_by_analogy": true}], "energy_above_that_mixture_meV_per_atom": 38}, "notes_on_the_results": {"notes": ["The lowest orders that were compared lie within 1 meV per magnetic atom of each other, so in this method the crystal would order only below about 10 K, if at all, unless other pairs of spins couple more strongly.", "The formation energy is relative to bcc Cs, distorted δ-Pu (not its usual form, antiferromagnetic in r²SCAN+rVV10, unlike the real metal), Cl₂ molecules and F₂ molecules.", "The magnetic order is undecided, since the lowest states are too close to rank with confidence.", "The band gap is indirect, from Γ to the zone-boundary point k = (0.5, 0.5, 0). Both edges of the gap belong to the majority spin. The least direct gap within one spin lies at the zone-boundary point k = (0.5, 0.5, 0). r²SCAN puts the filled 5f levels of plutonium too high and the empty ones too low, so the real gap may be much wider than r²SCAN's, as it was by 1.5 to 2 eV in our tests of three dioxides. Here k is in the reciprocal axes of the conventional cell."]}, "run_times": {"relaxation_and_ground_state": ["r²SCAN+rVV10 single point, 9 runs (spin-polarised): from 21 s (9 atoms, 32 k-points, light settings) to 3.9 min (9 atoms, 24 k-points, light settings) on 4 vCPUs (Intel Xeon), summing to 13 min.", "r²SCAN+rVV10 single point, 6 runs (spin-polarised): from 19 s (18 atoms, 18 k-points, light settings) to 73 s (18 atoms, 98 k-points) on 16 vCPUs, summing to 3.3 min.", "r²SCAN+rVV10 relaxation (9 atoms, 36 k-points, spin-polarised, 6 steps): 52 s on 16 vCPUs (AMD EPYC).", "r²SCAN+rVV10 single point with band energies, 3 runs (9 atoms, spin-polarised): from 25 s (24 k-points, bands at 16 k-points) to 61 s (196 k-points, bands at 35 k-points) on 16 vCPUs, summing to 2.0 min.", "r²SCAN+rVV10 single point with band energies (9 atoms, 24 k-points, bands at 16 k-points, spin-polarised): 4.2 min on 4 vCPUs (Intel Xeon).", "r²SCAN+rVV10+SOC single point with band energies, 2 runs (9 atoms, 24 k-points): 69 s (bands at 16 k-points) and 8.2 min (with a search for the band edges over many further k-points) on 16 vCPUs.", "Together these used 5.2 vCPU-hours."]}}